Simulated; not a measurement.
{"series": "Loss of SiH3 from Al(SiH3)Z2 as a radical, in the gas", "what_changes": "the ligand Z, which stays", "about": "These values are gathered from the members' own records, and the series may have further members that aren't given here. A pair of members is compared in the methods that have both. The methods disagree on it if two put it in opposite orders, each by more than any stated margin, and it's otherwise too close to tell if one is within that margin. Signs are counted likewise. A percentage is null where the mean size is within the margin. Agreement between methods doesn't show that they're right.", "quantities": [{"quantity": "the reaction's enthalpy at 298 K, in kJ/mol", "methods_and_checks": ["Single points, in Gaussian bases, on PBE0-D3(BJ) structures, with shared vibrational and spin–orbit terms. CCSD(T) is in a triple-zeta basis, with MP2's correction to quadruple zeta. A member may never have been made. The check that follows covers only the members that are marked as within it. On 36 measured main-group bond enthalpies (nearly all to H, halogens or alkyls, and none of them to Ga or In), ωB97M-V is off by a mean of 10 kJ/mol (3.1%), and passes the marks that were set beforehand."], "members": [{"member": "AlH2(SiH3) (Z = H)", "ωB97M-V": 296.7, "PBE0-D3(BJ)": 281.4, "r²SCAN-D4": 270.0, "ωB97M(2)": 291.6, "CCSD(T)": 290.7}, {"member": "AlMe2(SiH3) (Z = Me)", "ωB97M-V": 300.8, "PBE0-D3(BJ)": 284.2, "r²SCAN-D4": 273.0, "ωB97M(2)": 295.3, "CCSD(T)": 294.6}, {"member": "Al(SiH3)3 (Z = SiH3, silyl)", "ωB97M-V": 283.6, "PBE0-D3(BJ)": 271.3, "r²SCAN-D4": 260.1, "ωB97M(2)": 281.7, "CCSD(T)": 280.0}, {"member": "Al(SiH3)Cl2 (Z = Cl)", "ωB97M-V": 299.7, "PBE0-D3(BJ)": 284.7, "r²SCAN-D4": 271.6, "ωB97M(2)": 293.6, "CCSD(T)": 294.9}], "agreement": {"margin": 4.0, "all methods": {"on_each_member's_sign": {"agree": 4, "disagree": 0}, "on_each_pair's_order": {"agree": 3, "disagree": 0, "too_close_to_tell": 3}}, "PBE0-D3(BJ) against ωB97M-V": {"on_each_member's_sign": {"agree": 4, "disagree": 0}, "on_each_pair's_order": {"agree": 3, "disagree": 0, "too_close_to_tell": 3}, "mean_difference": -14.8, "mean_absolute_difference_as_percent_of_the_mean_size": 5.0, "mean_absolute_difference_in_changes_between_members_as_percent_of_their_mean_size": 24.2}, "r²SCAN-D4 against ωB97M-V": {"on_each_member's_sign": {"agree": 4, "disagree": 0}, "on_each_pair's_order": {"agree": 3, "disagree": 0, "too_close_to_tell": 3}, "mean_difference": -26.5, "mean_absolute_difference_as_percent_of_the_mean_size": 9.0, "mean_absolute_difference_in_changes_between_members_as_percent_of_their_mean_size": 27.3}, "ωB97M(2) against ωB97M-V": {"on_each_member's_sign": {"agree": 4, "disagree": 0}, "on_each_pair's_order": {"agree": 3, "disagree": 0, "too_close_to_tell": 3}, "mean_difference": -4.65, "mean_absolute_difference_as_percent_of_the_mean_size": 1.6, "mean_absolute_difference_in_changes_between_members_as_percent_of_their_mean_size": 23.8}, "CCSD(T) against ωB97M-V": {"on_each_member's_sign": {"agree": 4, "disagree": 0}, "on_each_pair's_order": {"agree": 3, "disagree": 0, "too_close_to_tell": 3}, "mean_difference": -5.15, "mean_absolute_difference_as_percent_of_the_mean_size": 1.7, "mean_absolute_difference_in_changes_between_members_as_percent_of_their_mean_size": 16.5}}}, {"quantity": "the length of the bond that breaks, in Å", "methods_and_checks": ["Relaxed in PBE0-D3(BJ), in the DFT code. On 33 measured gas-phase bond lengths, PBE0-D3(BJ) is off by a mean of 0.009 Å (0.5%), and passes the marks that were set beforehand."], "members": [{"member": "AlH2(SiH3) (Z = H)", "PBE0-D3(BJ)": 2.456}, {"member": "AlMe2(SiH3) (Z = Me)", "PBE0-D3(BJ)": 2.464}, {"member": "Al(SiH3)3 (Z = SiH3, silyl)", "PBE0-D3(BJ)": 2.458}, {"member": "Al(SiH3)Cl2 (Z = Cl)", "PBE0-D3(BJ)": 2.43}]}]}